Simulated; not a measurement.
{"formula": "LiTa3O8", "space_group": "C2/c", "property": "point defect", "of": {"defect": "Mg on Li's site"}, "method": {"name": "HSE06 supercell at one k-point, with the atoms relaxed from where r²SCAN left them after a search in PBEsol, and corrected for its size, with r²SCAN's changes of energy in a larger supercell of 192 atoms", "program": "VASP 6.6.1, with our DFT code for the band gap and the permittivities, and pydefect 0.10.1 for the correction", "known_error": "Twenty donors' levels were 0.13 eV from measured ones on average, but the eight deeper than 0.1 eV were 0.3 off and the worst 1.2; those tests had no larger supercell and no relaxation in the hybrid."}, "notes": ["Charges from +1 to −1 were calculated, in a supercell of 96 atoms whose images lie 10.1 Å apart. There, at one mean-value k-point, away from Γ, VASP relaxed 14 defect structures with PBEsol, and then, with r²SCAN, the best at each charge that the defect held. A relaxation stops, often at its first step in the second functional, once it is predicted to gain under 4 meV more in the first or 8 meV in the second, and that gain is counted. One that runs out of steps may have up to 50 meV left. The size correction (after Kumagai and Oba) uses a static permittivity of 24 to 30 by axis.", "Only the nearest neighbours are listed, so longer bonds may be left out.", "In such a compound of Ta, HSE06's gap may be too wide as well as too narrow, and the levels' depths err with it.", "The remaining notes are on the crystal's structure and ground state.", "In a wide-gap oxide of Ti, V, Nb, Ta, Mo or W, the gap in r²SCAN is typically 0 to 15% below the measured edge of absorption, by our tests."], "caution": "Some of these results are doubtful; see the notes after them.", "values": {"host_band_gap_eV": 4.98, "stable_charges": [1, 0], "further_charges_may_be_stable": true, "transition_levels": [{"charges": "+1/0", "above_valence_band_eV": null, "below_conduction_band_eV": null}]}, "structure": {"cell": {"a": 9.429, "b": 11.565, "c": 5.045, "beta": 90.95}, "sites": [["Li", "4e", 0, 0.1571, 0.25], ["Ta", "4e", 0, 0.6692, 0.25], ["Ta", "8f", 0.2406, 0.0868, 0.7463], ["O", "8f", 0.1167, 0.197, 0.6048], ["O", "8f", 0.1166, 0.3219, 0.0754], ["O", "8f", 0.1325, 0.4365, 0.5817], ["O", "8f", 0.1461, 0.0491, 0.0639]], "relaxed_in": "r²SCAN", "starting_structure": "a calculated one from the Materials Project"}, "ground_state": {"method": "r²SCAN", "program": "our DFT code", "energy_above_hull_meV_per_atom": 0, "magnetic_order": "none"}, "notes_on_the_results": {"notes": ["VASP then relaxed the perfect cell and two of the defect's structures in HSE06, on the same lattice. The perfect cell's atoms moved by up to 0.02 Å, which gained 0.12 eV, and the defect's structures were given the same moves beforehand. The valence-band top is the perfect cell's highest level, moved by r²SCAN's step from its k-point to the true top. The gap of 4.98 eV is HSE06's by our DFT code on r²SCAN's structure, plus the 0.04 eV by which relaxing widened it at the cell's k-point. These values leave out spin–orbit coupling, which narrows the ground state's gap by 0.03 eV.", "A carrier is widely spread in the hybrid. In so small a cell its exchange with itself and the size correction then make its level too deep, so that isn't settled.", "With r²SCAN, VASP also relaxed the states that are stable or nearly so in a larger supercell, of 192 atoms whose images lie 13.7 Å apart, and corrected them likewise. That changed their energies by +0.02 eV at +1 and +0.03 eV at 0. HSE06 wasn't run in that cell, and its energies at those charges are given the same changes.", "As the Fermi level rises through the gap, the defect's charge goes from +1 to 0. (+1/0) isn't settled, and came out 4.91 eV above the valence-band top and 0.07 eV below the conduction-band bottom. No negative state was found to be stable in the gap (but no starting structure put a second electron into the first one's distortion).", "Counting from the valence-band top, the study from r²SCAN's energies, in HSE06's gap of 4.94 eV on r²SCAN's structure, has (+1/0) at 4.67 eV. That study's energy at a charge of 0 isn't plain r²SCAN's, whose self-interaction tends to spread a carrier. The trapped electron's energy is taken from its orbital, as calculated in the same structure without that carrier. Not all of that study's levels are settled.", "At a charge of +1, it has 6 O at 2.08 to 2.23 Å, where Li had 6 O at 2.11 to 2.40 Å. At a charge of 0, with one unpaired electron and 44% of the atoms' spin on one Ta, it has 6 O at 2.08 to 2.22 Å, where Li had 6 O at 2.11 to 2.40 Å.", "The defect's own relaxation in HSE06 gained 0.00 eV at +1 and 0.01 eV at 0. At a charge of 0 a carrier has a wide orbital, which in so small a cell gains up to 0.12 eV too much by exchange with itself, so it may be bound that much less.", "At a charge of −1 the extra electrons spread widely from each of the search's usual starting structures that settled in PBEsol, whose conduction band lies too low. So four distorted starting structures were relaxed again at a k-point where that band lies 0.20 eV higher. None gave a settled structure with those electrons localised in the gap. A DX centre isn't ruled out."]}, "run_times": {"this_property": ["Our DFT code, r²SCAN single point (24 atoms, 36 k-points): 7 s on 4 vCPUs (AMD EPYC 9R45).", "Our DFT code, HSE06 single point with band energies (24 atoms, 24 k-points, bands at 6 k-points): 64 s on 16 vCPUs (AMD EPYC).", "Our DFT code, r²SCAN single point with band energies (24 atoms, 90 k-points, bands at 4 k-points): 7 s on 16 vCPUs (AMD EPYC).", "Our DFT code, r²SCAN DFPT Γ-point phonons, permittivity and Born charges with their ground state (24 atoms, 36 k-points, further k-points of its own for the field's response): 52 s on 16 vCPUs (AMD EPYC).", "pydefect, finite-size charge corrections, 23 runs: 2 to 4 s each on 4 vCPUs, summing to 52 s.", "Its runs, timed or not, include those on the perfect crystal, and the semilocal search for the defect's structures."]}}